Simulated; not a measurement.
{"formula": "LuRhSn", "space_group": "P-62m", "property": "orbital make-up of the electronic states", "method": {"name": "r²SCAN, with Löwdin's projections of the states", "program": "our DFT code", "known_error": "In our tests on 61 crystals, our DFT code and VASP agreed within 0.05 eV on a centre and 1 point on a share nine times in ten, but another choice of orbitals often changes a share by 10 to 60% of itself, and typically moves a centre by 0.1 eV, or by 0.3 for an early metal's d and 0.7 for a metal's p."}, "notes": ["Our DFT code projects the states on free atoms' orbitals, made orthogonal by Löwdin's method, and our own script averages over energy, so counts and shares are approximate.", "A shell's centre is the mean energy of the middle 80% of its filled states, over all its element's atoms, and its marks are the means around their 10% and 90% points. Its count includes its share of the bonds, so a formally empty shell has one too.", "Energies are from the Fermi level, and states are counted down to −12 eV, or −17 for Lu 5d, Sn 5s and Sn 5p. A shell may have gaps between its marks, so its centre is a mean and needn't be a level. Weight in a distant band can pull a mark far out, and the centre too.", "Densities of states are of both spins, and are converged to about 5%, except beside narrow peaks and in dips. Those at the Fermi level are averaged over about 0.1 eV, so beside a steep edge they take in its tail.", "The rest of the states lies in shells that aren't named, such as most elements' outer s, or in no orbital, as between the atoms. Most metals' empty p shells aren't projected on, so their neighbours' counts and shares take in part of that weight.", "The d shell of Lu is wide enough to take in part of the neighbours' states, so its weight in the filled states and at the Fermi level can be too high.", "r²SCAN puts Lu's filled 4f levels too high, so their centre is too shallow.", "These states are calculated without spin–orbit coupling, which would split Lu 4f and Sn 5p."], "caution": "The crystal's structure or ground state is in some doubt; see the notes after the results.", "structure": {"cell": {"a": 7.554, "c": 3.645}, "sites": [["Lu", "3f", 0.4005, 0, 0], ["Rh", "1a", 0, 0, 0], ["Rh", "2d", "1/3", "2/3", 0.5], ["Sn", "3g", 0.7321, 0, 0.5]], "relaxed_in": "r²SCAN", "starting_structure": "a calculated one from the Materials Project"}, "values": {"filled_shells": {"Lu 5d": {"electrons_per_atom": 2.1, "centre_eV": -2.61, "lower_mark_eV": -6.9, "upper_mark_eV": -0.4}, "Lu 4f": {"electrons_per_atom": 14.0, "centre_eV": -4.73, "lower_mark_eV": -4.8, "upper_mark_eV": -4.7}, "Rh 4d": {"electrons_per_atom": 8.4, "centre_eV": -2.34, "lower_mark_eV": -3.9, "upper_mark_eV": -1.0}, "Sn 5s": {"electrons_per_atom": 1.3, "centre_eV": -7.91, "lower_mark_eV": -9.4, "upper_mark_eV": -3.8}, "Sn 5p": {"electrons_per_atom": 2.8, "centre_eV": -2.98, "lower_mark_eV": -5.4, "upper_mark_eV": -0.4}}, "states_at_the_fermi_level_per_eV_per_atom": 0.53, "mean_states_per_eV_per_atom_in_ranges_from_the_fermi_level": {"−1.5 to 0 eV": 0.68, "−0.3 to 0 eV": 0.63, "0 to 0.3 eV": 0.4, "0 to 1.5 eV": 0.31}, "shares_at_the_fermi_level_percent": {"Sn 5p": 32, "Rh 4d": 30, "Lu 5d": 30, "Sn 5s": 1, "the rest": 7}, "states_at_the_fermi_level_per_eV_per_atom_of_its_element": {"Lu 5d": 0.48, "Lu 4f": 0.004, "Rh 4d": 0.48, "Sn 5s": 0.015, "Sn 5p": 0.51}}, "ground_state": {"method": "r²SCAN", "program": "our DFT code", "energy_above_hull_meV_per_atom": 0, "magnetic_order": "none"}, "notes_on_the_results": {"notes": ["Within 1.5 eV of the Fermi level the density of states, per eV and atom and averaged over about 0.1 eV, is highest (0.91) at −1.10 eV. Within 1.5 eV of the Fermi level it is lowest (0.24) at +0.95 eV.", "The remaining notes are on the crystal's structure and ground state.", "Learned potentials relaxed some other structures of this formula and put them higher, and DFT didn't calculate them, so one may still be lower."]}, "run_times": {"this_property": ["Our DFT code, r²SCAN single point with density of states (9 atoms, 360 k-points, 1,800-point k-mesh for the density of states): 34 s on 16 vCPUs (AMD EPYC)."]}}